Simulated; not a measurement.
{"formula": "BaMn2TiSi2O10", "space_group": "P2_1/m", "property": "relaxed structure and formation energy", "method": {"name": "r²SCAN+U (U = 1.7 eV on Mn and 1.4 eV on Ti)", "program": "dft", "known_error": "On oxides and halides with a U in our tests, it missed measured formation enthalpies by 0.03 eV per atom and volumes by 1% on average. Its competing phases and elements may have used any of our builds. Put on one zero, their energies agreed within 0.13 meV per atom in nine of ten, but about one magnetic run in fifty ended in another state."}, "notes": ["A learned potential took the relaxation's first steps, and DFT finished it. No distortion of lower symmetry was looked for, except any that an order of spins or orbitals brings, so the crystal may be unstable against one.", "The hull is built from a list of measured and predicted phases of these elements, in the same method. Most of those were relaxed by a learned potential and then loosely by DFT, which in a few left the potential's cell as it was.", "The energies of the metals with a U, and of O₂, F₂ and Cl₂, each have a shift that is fitted to measured formation enthalpies.", "A label such as Mn1 counts that element's sites, in the structure's order.", "Our list of phases has no other structure of this formula, so none was compared.", "In our tests on oxides, the gap in r²SCAN with a U missed measured ones by 0.5 eV on average, and was about as often too wide as too narrow.", "r²SCAN+U can choose the wrong magnetic order, or give one to a crystal that really has none."], "caution": "Some of these results are doubtful; see the notes after them.", "values": {"formation_energy_eV_per_atom": -2.816, "energy_above_hull_meV_per_atom": 87, "band_gap_eV": 0.65, "gap_is_direct": true, "least_direct_gap_eV": 0.65, "density_g_per_cm3": 4.19, "volume_Å3_per_atom": 12.65, "magnetic_order": "ferromagnetic", "kind_of_order_is_decided_in_this_method": false, "net_moment_μB_per_formula_unit": 8.0, "dimensions_of_bonding": 3, "is_polar": false, "nearest_neighbours_Å": {"Si–O": 1.6, "Ti–O": 1.71, "Mn–O": 1.87, "Ba–O": 2.74}, "neighbours": {"Ba": "9 O at 2.74 to 3.10 Å [3 more O at 3.49 to 3.50 Å]", "Mn1": "6 O (2 at 2.09, 2 at 2.11 and 2 at 2.27 Å)", "Mn2": "6 O (2 at 1.87, 2 at 2.08 and 2 at 2.24 Å) [MnO₆ octahedron, uneven bonds, angles 76 to 107°]", "Ti": "5 O (1 at 1.71, 2 at 1.92 and 2 at 1.95 Å) [TiO₅ square pyramid]", "Si": "4 O (3 at 1.60 and 1 at 1.64 Å) [SiO₄ tetrahedron, angles 102 to 117°]", "O1": "3 Mn (1 at 1.87 and 2 at 2.09 Å)", "O2": "2 Si at 1.60 Å (162° apart) and 1 Ba at 3.03 Å", "O3": "1 Ti at 1.71 Å and 2 Ba at 2.74 and 2.89 Å", "O4": "3 Mn (1 at 1.87 and 2 at 2.11 Å)", "O5": "1 Si at 1.60 Å, 1 Ti at 1.92 Å (Si–O–Ti 147°) and 1 Ba at 2.90 Å", "O6": "1 Si at 1.64 Å and 3 Mn (1 at 2.08, 1 at 2.24 and 1 at 2.27 Å)", "O7": "1 Si at 1.60 Å, 1 Ti at 1.95 Å (Si–O–Ti 143°) and 2 Ba at 2.78 and 3.10 Å"}, "shortest_distances_of_other_pairs_Å": {"Mn–Mn": 3.14, "Si–Si": 3.15, "Mn–Si": 3.28, "Ti–Si": 3.37, "Ba–Ti": 3.6, "Ba–Si": 3.63}, "lowest_mixture_of_other_formulas": [{"formula": "BaTiSi3O9", "space_group": "P-6c2", "share_of_atoms": 0.397, "formation_energy_eV_per_atom": -3.272, "structure_is_from": "the Materials Project"}, {"formula": "Mn7SiO12", "space_group": "I4_1/acd", "share_of_atoms": 0.3, "formation_energy_eV_per_atom": -2.225}, {"formula": "Ba2TiSi2O8", "space_group": "P4bm", "share_of_atoms": 0.163, "formation_energy_eV_per_atom": -3.351, "structure_is_from": "the Materials Project"}, {"formula": "Ba4Ti13O30", "space_group": "Cmce", "share_of_atoms": 0.078, "formation_energy_eV_per_atom": -3.374, "structure_is_from": "the Materials Project"}, {"formula": "BaMn8O16", "space_group": "P-1", "share_of_atoms": 0.062, "formation_energy_eV_per_atom": -2.064, "structure_is_by_analogy": true}], "energy_above_that_mixture_meV_per_atom": 87}, "structure": {"cell": {"a": 5.32, "b": 6.832, "c": 11.182, "beta": 94.9}, "sites": [["Ba", "2e", 0.2679, 0.25, 0.4333], ["Mn", "2a", 0, 0, 0], ["Mn", "2e", 0.4956, 0.25, 1.0004], ["Ti", "2e", 0.7765, 0.25, 0.6672], ["Si", "4f", 0.2932, 0.5194, 0.7541], ["O", "2e", 0.1872, 0.25, 0.0692], ["O", "2e", 0.6832, 0.25, 0.2644], ["O", "2e", 0.7973, 0.25, 0.5156], ["O", "2e", 0.8044, 0.25, 0.9321], ["O", "4f", 0.0087, 0.0424, 0.7125], ["O", "4f", 0.3511, 0.0136, 0.899], ["O", "4f", 0.5009, 0.5632, 0.3298]], "relaxed_in": "r²SCAN+U (U = 1.7 eV on Mn and 1.4 eV on Ti)", "before_relaxation": {"source": "a calculated one from the Alexandria database", "space_group": "P2_1/m", "cell": {"a": 5.377, "b": 6.913, "c": 11.418, "beta": 95.11}, "sites": [["Ba", "2e", 0.2643, 0.25, 0.4309], ["Mn", "2a", 0, 0, 0], ["Mn", "2e", 0.4962, 0.25, 0.9997], ["Ti", "2e", 0.7781, 0.25, 0.6666], ["Si", "4f", 0.2955, 0.5196, 0.7548], ["O", "2e", 0.1873, 0.25, 0.0688], ["O", "2e", 0.6857, 0.25, 0.2657], ["O", "2e", 0.7939, 0.25, 0.5164], ["O", "2e", 0.8065, 0.25, 0.9322], ["O", "4f", 0.0132, 0.0449, 0.7107], ["O", "4f", 0.3499, 0.0115, 0.8986], ["O", "4f", 0.4947, 0.562, 0.3263]]}}, "notes_on_the_results": {"notes": ["Through its 9 O, Ba shares a face with 1 Ti, edges with 2 Ba, 2 Ti and 2 Si, and corners with 2 Ba, 1 Ti and 4 Si. Through its 6 O, Mn1 shares edges with 6 Mn, and corners with 2 Si. Through its 6 O, Mn2 shares edges with 6 Mn, and corners with 4 Si. Through its 5 O, Ti shares a face with 1 Ba, edges with 2 Ba, and corners with 1 Ba and 4 Si. Through its 4 O, Si shares an edge with 1 Ba, and corners with 2 Ba, 3 Mn, 2 Ti and 1 Si (Si–O–Si 162°).", "The formation energy is relative to bcc Ba, Mn's fitted energy, Ti's fitted energy, diamond Si and O₂'s fitted energy.", "The relaxed crystal is itself among the listed phases, one from the Materials Project, and the Materials Project or the COD lists a sample in its space group.", "The magnetic order is undecided, since the lowest states are too close to rank with confidence.", "Occupations of the d shells' natural orbitals, out of 1 for each spin, with U = 1.7 eV on Mn and 1.4 eV on Ti: Mn1, majority 1.00 × 2, 0.99 × 2, 0.65 and minority 0.16, 0.11, 0.04 × 2, 0.03; Mn2, majority 0.99 × 3, 0.98, 0.49 and minority 0.24, 0.12, 0.09, 0.07, 0.03; Ti, 0.30, 0.26, 0.22, 0.21, 0.13 in both spins.", "The electrons with a U may settle in several states, and this is the lowest that a search found in this cell.", "The band gap is direct, at Γ. Both edges of the gap belong to the majority spin. The conduction bands are as low at the zone-boundary point k = (0, 0, 0.5), to within 0.01 eV. Here k is in the reciprocal axes of the conventional cell."]}, "run_times": {"relaxation_and_ground_state": ["The learned potential PET-OMat, first guess at the structure, which DFT may not use (32 atoms): 13 s on 4 vCPUs (AMD EPYC).", "r²SCAN+U single point, 23 runs (spin-polarised): from 12 s (32 atoms, 24 k-points) to 2.0 min (128 atoms, 15 k-points, light settings) on 16 vCPUs (AMD EPYC), summing to 13 min.", "r²SCAN+U single point, 2 runs (32 atoms, 18 k-points, spin-polarised, light settings): 23 to 26 s each on 4 vCPUs (AMD EPYC).", "r²SCAN+U search for the lowest filling of the orbitals, 2 runs (32 atoms, 8 k-points, spin-polarised, light settings): 24 to 43 s each on 4 vCPUs (AMD EPYC).", "r²SCAN+U relaxation (32 atoms, 48 k-points, spin-polarised, 7 steps): 45 s on 16 vCPUs (AMD EPYC).", "r²SCAN+U single point with band energies, 2 runs (32 atoms, 112 k-points, spin-polarised): 38 s (bands at 21 k-points) and 65 s (bands at 116 k-points) on 16 vCPUs (AMD EPYC).", "Together these used 4.3 vCPU-hours."]}}